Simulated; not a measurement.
{"formula": "K2P2O5F2", "space_group": "C2/c", "property": "electronic permittivity and Born charges", "method": {"name": "HSE06 perturbation theory, with the ions held, on the structure from r²SCAN", "program": "dft", "known_error": "In our tests of HSE06 on 19 crystals without moments, the electronic permittivity was typically 2% from the measured one, and at worst 35% too low."}, "notes": ["The indices and the reflectance, at normal incidence, hold well below the gap and above the vibrations, and the polarisability is by Clausius and Mossotti's relation. A single permittivity is a mean over directions, and the single index and the reflectance follow from the mean electronic permittivity. The principal indices are listed lowest first, and the birefringence is their spread.", "Tensors have x along a and y in the plane of a and b, and a Born tensor is that of the atom at its site's listed position, with a row for each direction of the field. An element's sites are numbered in the structure's order.", "The structure's stability wasn't tested in HSE06.", "The remaining notes are on the crystal's structure and ground state.", "The gap in r²SCAN is typically 20 to 30% too narrow, by our tests."], "structure": {"cell": {"a": 12.594, "b": 7.552, "c": 7.229, "beta": 91.77}, "sites": [["K", "8f", 0.1406, 0.1357, 0.3666], ["P", "8f", 0.098, 0.3026, 0.8596], ["O", "4e", 0, 0.604, 0.25], ["O", "8f", 0.0609, 0.2005, 0.0205], ["O", "8f", 0.1707, 0.2164, 0.7291], ["F", "8f", 0.1527, 0.4782, 0.9315]], "relaxed_in": "r²SCAN", "starting_structure": "a measured one from the Crystallography Open Database"}, "values": {"electronic_permittivity": 2.06, "refractive_index": 1.44, "principal_refractive_indices": [1.418, 1.439, 1.452], "birefringence": 0.034, "reflectance_below_the_gap": 0.032, "electronic_polarisability_Å3_per_formula_unit": 10.7, "electronic_permittivity_tensor": [[2.08, 0, -0.02], [0, 2.01, 0], [-0.02, 0, 2.1]], "born_charges_e": [{"site": "K", "mean": 1.2, "tensor": [[1.18, 0.02, -0.08], [-0.02, 1.18, 0], [-0.05, -0.01, 1.24]]}, {"site": "P", "mean": 3.09, "tensor": [[3.27, -0.34, 0.13], [0.02, 2.84, 0], [0.09, -0.24, 3.16]]}, {"site": "O1", "mean": -1.54, "tensor": [[-2.19, 0, -0.88], [0, -0.97, 0], [-0.86, 0, -1.45]]}, {"site": "O2", "mean": -1.31, "tensor": [[-1.14, -0.01, 0.15], [-0.09, -1.15, 0.32], [0.22, 0.35, -1.63]]}, {"site": "O3", "mean": -1.32, "tensor": [[-1.46, 0.2, 0.37], [0.16, -1.11, -0.17], [0.3, -0.08, -1.39]]}, {"site": "F", "mean": -0.9, "tensor": [[-0.75, -0.38, -0.13], [-0.36, -1.28, -0.28], [-0.13, -0.3, -0.66]]}]}, "ground_state": {"method": "r²SCAN", "program": "dft", "energy_above_hull_meV_per_atom": 0, "magnetic_order": "none"}, "run_times": {"this_property": ["HSE06 single point (22 atoms, 9 k-points): 15 s on 16 vCPUs (AMD EPYC).", "HSE06 DFPT permittivity and Born charges with their ground state (22 atoms, 9 k-points, further k-points of its own for the field's response): 52 s on 16 vCPUs (AMD EPYC).", "Together these used 18 vCPU-minutes."]}}